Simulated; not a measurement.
{"material": "amorphous As₄₁Te₅₉", "family": "infrared chalcogenide glasses", "design": {"base": "As", "second": "Te", "second_percent": 59, "third": null, "third_percent": 0, "fourth": null, "fourth_percent": 0}, "nominal_atomic_percent": {"As": 41.0, "Te": 59.0}, "method": "One cell of this glass. A learned potential (a NEP) made a melt of about 100 atoms at 1400 K. The DFT code then cooled it on r²SCAN+rVV10's own forces, from 1200 to 300 K at 14 K/ps under 0.3 GPa, at Γ, with large-core PAW datasets, a cutoff of 300 eV, a smearing of 0.15 eV, steps of 12 fs and a loose convergence of the electrons. It then relaxed the atoms and the volume at 0 K, with its usual datasets. One cell's values scatter about the glass's. The load was chosen to bring six trial glasses near their measured densities when a learned potential cooled them. So fast a quench leaves more disorder than a real glass has, and the composition may really crystallise or unmix. The DFT code calculated the cells in r²SCAN+rVV10 at Γ, without spin. A cell counts as relaxed if no force is over 0.15 eV/Å. A learned potential proposes how the ions follow a strain or a field, and directions in which it slides are pinned. That can leave one cell's modulus a fifth too high. The moduli are Voigt's averages, an upper bound. Neighbours are counted within 0.4 Å of the sum of their covalent radii but not across four-membered rings, and their means are over the atoms. The mean bond length averages each kind of bond's median. The formation energy is from the elements' crystals, in the same build and at the same cutoff but on their own k-meshes, with no correction. The electrons' responses are plain r²SCAN's. ε∞ and the Born charges are by perturbation theory, on a shifted 2×2×2 mesh. The spectrum is the DFT code's, of independent electrons on a 2×2×2 mesh, with the empty bands raised by HSE06's shift. Tauc's line is fitted where α is 100,000 to 400,000 per cm. The index is at 1550 nm, from that spectrum alone. The index leaves out the defects' absorption, below the Tauc gap or under 0.25 eV in r²SCAN. From that cut up to the foot of the range of Tauc's fit, or to 0.2 eV above the cut if that is higher, ε₂ is capped by a curve of Tauc's form, (1 − cut/E)², which is scaled to meet the spectrum there, so that ε₂ falls to zero with no step. That shape is a choice. The cut, and the share of ε₂ that the cap keeps, are the whole glass's. A nearly gapless cell's index can be a fifth from the others'. In plain r²SCAN this cell's gap is 0.52 eV at Γ, but 0.39 eV on the spectrum's mesh, so a gap at Γ overstates its band gap.", "check_against_measurements": "None of these values has been checked against measurements.", "atoms_in_the_cell": {"As": 40, "Te": 58}, "density_g_per_cm3": 5.338, "youngs_modulus_gpa": null, "mean_coordination": 2.449, "mean_bond_length_angstrom": 2.649, "formation_energy_ev_per_atom": 0.12, "static_dielectric_constant": 25.881, "refractive_index": 4.234, "tauc_gap_ev": 0.736, "bulk_modulus_gpa": null, "shear_modulus_gpa": null, "electronic_dielectric_constant": 15.989, "hse06_gap_between_levels_at_gamma_ev": 0.792, "failures": [], "structure_relaxed_by_dft": {"cubic_cell_side_angstrom": 14.789, "positions_angstrom": {"As": [[10.052, 2.343, 9.678], [2.354, 6.446, 0.865], [0.314, 3.86, 11.893], [6.975, 6.406, 3.775], [10.847, 7.923, 14.161], [9.261, 5.955, 14.372], [13.333, 8.183, 2.138], [1.276, 5.183, 7.259], [2.187, 10.875, 11.054], [8.38, 8.459, 4.211], [7.69, 13.102, 13.921], [11.293, 9.291, 6.513], [10.765, 4.764, 12.757], [5.966, 1.755, 4.317], [2.19, 8.68, 1.936], [3.509, 12.757, 3.464], [2.126, 2.808, 7.089], [0.972, 12.75, 3.104], [2.37, 11.494, 8.634], [10.86, 1.309, 2.998], [7.988, 14.661, 7.274], [4.479, 9.085, 2.824], [7.766, 1.795, 8.783], [6.805, 4.775, 10.074], [8.395, 14.727, 0.928], [10.835, 8.26, 1.855], [3.854, 10.614, 4.713], [10.334, 14.216, 6.519], [6.006, 11.991, 0.617], [14.517, 5.888, 5.441], [9.321, 14.655, 4.281], [7.059, 8.931, 6.263], [8.118, 1.582, 5.516], [14.306, 4.56, 8.965], [11.531, 11.708, 9.039], [3.281, 9.19, 8.34], [5.188, 7.688, 11.741], [9.447, 11.621, 0.103], [12.359, 4.987, 7.479], [5.554, 3.556, 11.868]], "Te": [[12.782, 10.144, 10.852], [13.586, 9.602, 14.737], [14.234, 13.448, 7.002], [9.307, 12.443, 10.191], [0.321, 4.137, 3.565], [5.822, 12.347, 8.277], [6.424, 11.19, 4.993], [9.07, 9.573, 7.955], [7.532, 2.351, 0.198], [6.216, 14.053, 2.319], [4.226, 5.496, 13.147], [9.184, 9.707, 13.126], [10.29, 5.687, 2.026], [4.585, 0.716, 13.971], [1.336, 3.079, 14.217], [1.704, 1.568, 4.767], [10.43, 7.136, 5.254], [4.586, 5.751, 8.912], [1.794, 14.747, 1.593], [6.809, 0.59, 10.941], [3.009, 9.616, 14.259], [11.459, 3.198, 4.687], [5.492, 5.694, 0.804], [5.54, 9.903, 9.57], [14.663, 11.809, 11.887], [12.782, 13.98, 9.338], [13.033, 14.625, 3.557], [0.154, 10.855, 7.43], [2.995, 4.614, 2.592], [14.182, 6.17, 12.739], [5.256, 3.675, 6.133], [3.835, 12.738, 14.191], [13.908, 9.851, 4.141], [0.269, 1.945, 8.776], [11.851, 2.882, 14.21], [3.489, 3.448, 10.249], [1.17, 8.0, 4.842], [10.297, 14.357, 11.962], [2.431, 1.085, 12.262], [14.176, 1.338, 1.284], [10.113, 11.247, 4.94], [4.702, 7.359, 4.77], [8.844, 3.13, 11.944], [10.22, 4.868, 8.979], [11.526, 13.003, 14.018], [11.785, 12.027, 2.89], [11.89, 1.559, 6.895], [7.596, 5.197, 6.035], [7.652, 6.889, 11.341], [1.862, 8.353, 10.406], [13.117, 2.082, 11.902], [14.538, 5.506, 0.627], [5.772, 9.247, 13.835], [3.296, 14.106, 5.704], [7.663, 3.163, 2.807], [12.986, 7.36, 8.338], [0.27, 11.967, 0.68], [4.569, 14.374, 9.692]]}}, "notes_on_the_results": {"why_null": "Values of youngs_modulus_gpa, bulk_modulus_gpa and shear_modulus_gpa that aren't known to be sound are left out."}, "run_times": ["melt and quench on a learned NEP in LAMMPS, and an anneal on PET-MAD-S 1.6, of which only 4 hot melts are used here, 6 runs (98 to 102 atoms): 855 to 1,251 s each on 4 vCPUs (AMD EPYC, Intel Xeon).", "r²SCAN+rVV10 dynamics in the DFT code, for one of a quench's four stages, 16 runs (98 to 102 atoms): 151 to 280 s each on one H100.", "r²SCAN+rVV10 relaxation, 4 runs (98 to 102 atoms): 379 to 721 s each on 8 vCPUs (Intel Xeon).", "r²SCAN optical spectrum and HSE06 levels in the DFT code, 4 runs (98 to 102 atoms): 221 to 504 s each on 16 vCPUs (AMD EPYC, Intel Xeon).", "r²SCAN+rVV10 elastic constants in the DFT code, with the ions' moves proposed by the learned potential PET-MAD-S 1.6, 4 runs (98 to 102 atoms): 190 to 424 s each on 16 vCPUs (AMD EPYC, Intel Xeon).", "r²SCAN response to a field in the DFT code, 4 runs (98 to 102 atoms): 23 to 33 s each on one H100.", "r²SCAN+rVV10 force constants in the DFT code, along moves proposed by the learned potential PET-MAD-S 1.6, 4 runs (98 to 102 atoms): 171 to 364 s each on 16 vCPUs (AMD EPYC, Intel Xeon)."]}